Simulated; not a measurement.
{"formula": "Nb2InC", "space_group": "R3m", "property": "optical response and colour of a metal", "method": {"name": "r²SCAN", "program": "dft", "known_error": "In our tests on 21 metals, its reflectance near 633 nm missed the measured one by 4 percentage points in the median, but by 19 to 28 in copper, TiN and AuAl₂, and in an earlier test by 38 in VN."}, "notes": ["The spectrum is that of independent particles, without local fields or spin–orbit coupling. The free electrons' damping isn't calculated, but taken as 0.1 eV. The transitions between bands are smeared by 0.1 eV, and their lifetimes, which would smooth peaks and dips, are left out.", "A reflectance is a flat surface's at normal incidence, and the colour is that of its mirror reflection in daylight. They and ε are means over polarisations. The film is free-standing and has that mean ε, and the sunlight is AM1.5G. The sphere is far smaller than the wavelength, and a value for a range is a mean over photon energy. The dip is the lowest clear local minimum from 390 to 750 nm, and its place is only rough.", "The lowest plasmon is taken as the first energy at which ε₁ rises through zero with an ε₂ under 2, or under 5 if that zero is sharp. The strongest peak of energy loss can lie far higher. Over 8 eV ε₁ often grazes zero, so the plasmon can be many eV wide, and another zero could have counted. Its energy hasn't been tested against measurement."], "structure": {"cell": {"a": 3.162, "c": 21.845}, "sites": [["Nb", "3a", 0, 0, 0], ["Nb", "3a", 0, 0, 0.2225], ["In", "3a", 0, 0, 0.4441], ["C", "3a", 0, 0, 0.6113]], "relaxed_in": "r²SCAN", "starting_structure": "a calculated one from the Alexandria database"}, "values": {"unscreened_plasma_energy_of_free_electrons_eV": 4.31, "least_unscreened_plasma_energy_over_polarisations_eV": 2.47, "polarisation_of_plasmon_and_onset": "across c", "lowest_plasmon_eV": 17.73, "interband_onset_eV": null, "reflectance_percent": {"450 nm": 48, "550 nm": 46, "633 nm": 48, "650 nm": 49}, "permittivity_at_633_nm": {"ε1": 6.2, "ε2": 18}, "dip_in_reflectance": {"wavelength_nm": 530, "reflectance_percent": 46}, "interband_ε2": {"0.5 eV": 16, "0.75 eV": 19, "1 eV": 25, "1.25 eV": 21, "1.5 eV": 23, "2 eV": 18, "3 eV": 19, "5 eV": 15}, "colour_CIELAB": {"L*": 74, "a*": 2, "b*": -1, "C*": 3}, "sunlight_absorbed_by_an_opaque_piece_percent": 47, "daylight_through_a_10_nm_film_percent": 24, "width_of_hyperbolic_range_eV": 0.01, "absorption_of_a_small_sphere_in_water_um2_per_um3": {"400 to 700 nm": 12, "700 to 1350 nm": 4.7}, "mean_interband_ε2_from_800_to_2500_nm": 21}, "ground_state": {"method": "r²SCAN", "program": "dft", "energy_above_hull_meV_per_atom": 0, "magnetic_order": "none"}, "notes_on_the_results": {"notes": ["The free electrons' plasma energy is 4.31 eV (5.0 across c and 2.5 along c). The plasmon is given for light polarised across c, where the crystal conducts best. That polarisation's ε₁ first rises through zero at 1.19 eV, but with an ε₂ of 25 that is too damped to count as a plasmon. The lowest zero that is sharp, or has little loss, is the plasmon at 17.73 eV.", "Up to 8 eV, the mean ε₂ of the transitions between bands has local peaks of 26 at 1.0 eV, 25 at 1.6 eV and 17 at 5.2 eV. For light polarised across c, the ε₂ of the transitions between bands is already over 1 at 0.3 eV, the lowest energy that is looked at, so no onset is given. A clear window, in which it stays under 1 just above the plasmon, is looked for only where the plasmon lies under 5 eV.", "At 633 nm, depending on the polarisation, it reflects 46% across c and 53% along c, a contrast of 7 points.", "Between 0.5 and 5 eV, a small sphere of it in water absorbs with its most prominent peak at 4.40 eV, where its cross-section for each volume is 34 μm² per μm³ and ε is 1.6 + 11i for the polarisation that absorbs most. The sphere's plasmon needs ε₁ near −3.5 and a small ε₂.", "From 0.49 eV to 1.19 eV, ε₁ is negative for one polarisation and positive for another, and that is the widest of several such stretches. But to count as hyperbolic it has to be larger in size than ε₂ in both, and no such range is 0.05 eV wide. Within that stretch it comes nearest at 0.62 eV, where ε is −29 + 27i across c and 14 + 14i along c."]}, "run_times": {"this_property": ["r²SCAN single point with independent-particle optics (4 atoms, 968 k-points, 52 bands, k·p interpolation between the k-points): 31 s on 4 vCPUs (AMD EPYC)."]}}